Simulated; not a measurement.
{"formula": "Ca3NiMnO6", "space_group": "R-3c", "property": "surface energy and band edges", "of": {"face": "(1 1 -2 0)", "termination": "2 Ca, with 2 O at 0.15 Å beneath it as cut"}, "method": {"name": "r²SCAN+U (U = 2.4 eV on Ni and 1.7 eV on Mn) on a slab, with HSE06 for the band edges that are marked so", "program": "dft", "known_error": "Magnets with a gap are untested, and on ten faces of other crystals ionisation energies were on average 0.8 eV too low in r²SCAN and 0.4 eV off in HSE06, and up to 1.7 and 1.1 too low. No slab in those tests had a U."}, "notes": ["The slab was started in the crystal's magnetic order, and no other was tried at the face.", "The band edges are the crystal's own, and leave out the face's states in the gap.", "The moments are sizes, for each element's outermost atoms, however deep those lie. Each is within a sphere whose radius is about 0.4 of its atom's shortest bond, so a change in that bond at the face changes the value by that alone.", "The cut breaks 28.9 Ca–O (2.35 to 2.66 Å) bonds per nm², for the two new faces together.", "In the slab's middle, the orbitals that have a U started from the crystal's own filling. Near its faces they went on from a thinner slab's, which had started from that too. The free atoms were slightly shaken. The outer ions' other fillings weren't searched, and one may lie lower.", "The slab is bare and stoichiometric. A learned potential (PET-OMat) chose its cut and starting positions, from which r²SCAN+U relaxed it, with its middle held. A reconstruction may have been missed.", "The remaining notes are on the crystal's structure and ground state.", "In our tests on oxides, the gap in r²SCAN with a U missed measured ones by 0.5 eV on average, and was about as often too wide as too narrow.", "r²SCAN+U can choose the wrong magnetic order, or give one to a crystal that really has none."], "caution": "Some of these results are doubtful; see the notes after them.", "structure": {"cell": {"a": 9.104, "c": 10.544}, "sites": [["Ca", "18e", 0.362, 0, 0.25], ["Ni", "6a", 0, 0, 0.25], ["Mn", "6b", 0, 0, 0], ["O", "36f", 0.0302, 0.1799, 0.3916]], "relaxed_in": "r²SCAN+U (U = 2.4 eV on Ni and 1.7 eV on Mn)", "starting_structure": "a calculated one from the Materials Project", "slab": {"atoms": 110, "thickness_A": 22.8, "surface_cell": {"a": 6.32, "b": 8.78, "gamma": 93.0}}}, "values": {"surface_energy_J_per_m2": 1.21, "ionisation_energy_eV": 4.16, "electron_affinity_eV": 1.22, "ionisation_energy_hse06_eV": 4.77, "electron_affinity_hse06_eV": 0.69, "gap_at_face_eV": 2.43, "filled_surface_states_above_valence_top_eV": 0.39, "empty_surface_states_below_conduction_bottom_eV": 0.13, "tensile_surface_stress_averaged_over_directions_N_per_m": 1.0, "outer_atoms_move_out_from_slab_middle_A": {"Ca": -0.21}, "moment_within_spheres_of_topmost_atoms_μB": {"Ni": 1.65, "Mn": 2.56}, "their_moment_within_spheres_in_the_crystal_μB": {"Ni": 1.66, "Mn": 2.58}}, "ground_state": {"method": "r²SCAN+U", "program": "dft", "energy_above_hull_meV_per_atom": 2, "magnetic_order": "ferrimagnetic", "kind_of_order_is_decided_in_this_method": false}, "notes_on_the_results": {"notes": ["The lowest of the face's empty states lies only 1.34 eV under the vacuum level, and so may reach well outside the face.", "In HSE06 the crystal and the slab may have their open shells in different states, so its band edges are less sure.", "The remaining notes are on the crystal's structure and ground state.", "The magnetic order is undecided, since the lowest states are too close to rank with confidence.", "The gap depends on the order: in r²SCAN+U and on the same k-points, another state, with opposed spins and no net moment, has a gap that is 0.09 eV wider."]}, "run_times": {"this_property": ["The learned potential PET-OMat, first guess at the structure, which DFT may not use (22 atoms): 9 s on 4 vCPUs (AMD EPYC).", "The learned potential PET-OMat, screening and relaxations of candidate slabs, 4 runs: from 65 s (at most 96 atoms, 1 face) to 3.2 min (at most 96 atoms, 9 faces) on 16 vCPUs (Intel Xeon), summing to 7.8 min.", "r²SCAN+U relaxation in a fixed cell, 9 runs (spin-polarised): from 45 s (22 atoms, 72 k-points, 5 steps) to 6.0 min (110 atoms, 4 k-points, cell with vacuum, 7 steps) on 16 vCPUs (AMD EPYC), summing to 22 min.", "r²SCAN+U single point, 3 runs (22 atoms, spin-polarised): from 22 s (4×4×4 k-mesh) to 39 s (72 k-points) on 4 vCPUs (AMD EPYC), summing to 95 s.", "r²SCAN+U single point, 13 runs (spin-polarised): from 34 s (44 atoms, 4 k-points, cell with vacuum) to 10 min (110 atoms, 9 k-points, cell with vacuum) on 16 vCPUs (AMD EPYC), summing to 36 min.", "r²SCAN+U single point (110 atoms, 49 k-points, spin-polarised, cell with vacuum): 23 min on 32 vCPUs (AMD EPYC).", "r²SCAN+U single point with band energies, 3 runs (bands at 20 k-points, spin-polarised, cell with vacuum): from 4.0 min (66 atoms, 16 k-points) to 11 min (110 atoms, 9 k-points) on 16 vCPUs (AMD EPYC), summing to 24 min.", "r²SCAN+U single point with band energies (22 atoms, 32 k-points, bands at 1 k-point, spin-polarised): 18 s on 4 vCPUs (AMD EPYC).", "HSE06 single point with band energies (22 atoms, 32 k-points, bands at 1 k-point, spin-polarised): 59 s on 16 vCPUs (AMD EPYC).", "HSE06 single point, 2 runs (4 k-points, spin-polarised, cell with vacuum): 35 min (44 atoms) and 1.9 h (66 atoms) on 16 vCPUs (AMD EPYC).", "HSE06 single point (66 atoms, 4 k-points, spin-polarised, cell with vacuum): 2.4 h on 32 vCPUs (AMD EPYC).", "Together these used 153 vCPU-hours.", "These runs were for 4 cuts of its faces together."]}}